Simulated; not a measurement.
{"formula": "BaErAgSe3", "space_group": "Cmcm", "property": "electronic permittivity and Born charges", "method": {"name": "HSE06 perturbation theory, with the ions held, on the structure from r²SCAN+rVV10", "program": "our DFT code", "known_error": "In our tests of HSE06 on 19 crystals without moments, the electronic permittivity was typically 2% from the measured one, and at worst 35% too low, but no tested crystal had 4f in the core."}, "notes": ["The indices and the reflectance, at normal incidence, hold well below the gap and above the vibrations, and the polarisability is by Clausius and Mossotti's relation. A single permittivity is a mean over directions, and the single index and the reflectance follow from the mean electronic permittivity. The principal indices are listed lowest first, and the birefringence is their spread.", "Tensors have x along a and y in the plane of a and b, and a Born tensor is that of the atom at its site's listed position, with a row for each direction of the field. An element's sites are numbered in the structure's order.", "The structure's stability wasn't tested in HSE06.", "The remaining notes are on the crystal's structure and ground state.", "Er is calculated as trivalent, with its 4f electrons held in the core, so their moment and levels are left out. Its PAW file is pslibrary's, regenerated with an added f projector that was set by agreement with VASP.", "r²SCAN+rVV10 puts Cu's and Ag's filled d levels too high, so such a compound's gap is typically 0.6 to 1.1 eV too narrow, and can close."], "caution": "Some of these results are doubtful; see the notes after them.", "structure": {"cell": {"a": 4.225, "b": 14.076, "c": 10.598}, "sites": [["Ag", "4c", 0, 0.4678, 0.25], ["Ba", "4c", 0, 0.7507, 0.25], ["Er", "4a", 0, 0, 0], ["Se", "4c", 0, 0.0782, 0.25], ["Se", "8f", 0, 0.3641, 0.0473]], "relaxed_in": "r²SCAN+rVV10", "starting_structure": "a calculated one from the Open Quantum Materials Database"}, "values": {"electronic_permittivity": 6.38, "refractive_index": 2.52, "principal_refractive_indices": [2.443, 2.56, 2.57], "birefringence": 0.126, "reflectance_below_the_gap": 0.187, "electronic_polarisability_Å3_per_formula_unit": 24.1, "electronic_permittivity_tensor": [[6.6, 0, 0], [0, 5.97, 0], [0, 0, 6.55]], "born_charges_e": [{"site": "Ag", "mean": 0.59, "tensor": [[0.62, 0, 0], [0, 0.51, 0], [0, 0, 0.63]]}, {"site": "Ba", "mean": 2.94, "tensor": [[2.59, 0, 0], [0, 3.53, 0], [0, 0, 2.71]]}, {"site": "Er", "mean": 3.72, "tensor": [[4.43, 0, 0], [0, 2.56, -0.03], [0, -0.01, 4.19]]}, {"site": "Se1", "mean": -2.4, "tensor": [[-2.1, 0, 0], [0, -2.07, 0], [0, 0, -3.02]]}, {"site": "Se2", "mean": -2.43, "tensor": [[-2.77, 0, 0], [0, -2.26, 0.19], [0, 0.27, -2.25]]}]}, "ground_state": {"method": "r²SCAN+rVV10", "program": "our DFT code", "energy_above_hull_meV_per_atom": 0, "magnetic_order_without_4f_moments": "none"}, "notes_on_the_results": {"notes": ["The field's k-mesh was a little too coarse. So HSE06's response is corrected by two thirds of the change that r²SCAN shows from that mesh to a converged one, since HSE06's electronic permittivity changed by about that share in our tests. Uncorrected, the mean electronic permittivity is 6.25."]}, "run_times": {"this_property": ["Our DFT code, HSE06 single point (12 atoms, 20 k-points): 87 s on 16 vCPUs (AMD EPYC).", "Our DFT code, HSE06 DFPT permittivity and Born charges with their ground state (12 atoms, 20 k-points): 18 min on 16 vCPUs (AMD EPYC).", "Our DFT code, r²SCAN DFPT permittivity and Born charges with their ground state, 2 runs (12 atoms): 61 s (20 k-points) and 7.1 min (81 k-points, 768-point k-mesh for the field's response in a reduced basis) on 16 vCPUs (AMD EPYC).", "Together these used 7.3 vCPU-hours."]}}